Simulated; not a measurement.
{"material": "amorphous Si₅₉P₂₄Sr₁₇ oxide", "family": "silicate glasses and oxynitrides", "design": {"base": "Si", "second": "P", "second_percent": 24, "third": "Sr", "third_percent": 17, "fourth": null, "fourth_percent": 0, "nitrogen": 0}, "nominal_atomic_percent": {"O": 66.1, "P": 8.14, "Si": 20.0, "Sr": 5.76}, "method": "One cell of this glass, which learned potentials quenched from the melt and DFT then relaxed. One cell's values scatter about the glass's. Springs kept the hot anions from pairing. So fast a quench leaves more disorder than a real glass has, and the composition may really crystallise or unmix. VASP then calculated the cells in r²SCAN+rVV10 at one k-point, without spin. A cell counts as relaxed if no force is over 0.15 eV/Å. A learned potential proposes how the ions follow a strain or a field, and directions in which it slides are pinned. That can leave one cell's modulus a fifth too high. The moduli are Voigt's averages, an upper bound. Neighbours are counted within 1.32 times the cation's usual distance to its three nearest anions, and their means are over the cations. The mean bond length averages each kind of bond's median. The formation energy is from the elements' crystals and molecules, whose runs had their own cutoff and k-meshes, with no correction. The electrons' responses are plain r²SCAN's. The spectrum is of independent electrons on a finer mesh, with the empty bands raised by HSE06's shift. Tauc's line is fitted where α is 30,000 to 200,000 per cm, and no gap is given where it ends well below the cells' lowest transitions. The index is at 633 nm, from ε∞ in a finite field, with that spectrum's dispersion.", "check_against_measurements": {"summary": "Against measurements on dense films and bulk glasses of oxides and oxynitrides, this method's mean error, and its root-mean-square error in a change, were: density 1% low and 5% (45 cases); Young's modulus 18% low and 21% (29 cases); index 1% high and 3% (34 cases); dielectric constant κ 3% low and 37% (76 cases); Tauc gap 13% low and 23% (31 cases, and 1 with no value). Over amorphous materials of all sorts, they were 1% high and 2% for 50 bond lengths, and 1% high and 13% for 53 coordination numbers. No formation energy or thermal conductivity was compared.", "properties": {"density": {"bar": "met", "least_change_taken_as_resolved": "12%"}, "Young's modulus": {"bar": "missed, with an error in a change of 21% (23% among films), against a bar of 11% and 64% for predicting no change", "least_change_taken_as_resolved": "26%"}, "refractive index": {"bar": "missed, with an error in a change of 4.1% among films, against a bar of 3.5% and 19% for predicting no change", "least_change_taken_as_resolved": "7%"}, "dielectric constant κ": {"bar": "missed, with an error in a change of 37% (45% among films), against a bar of 15% and 90% for predicting no change", "least_change_taken_as_resolved": "57%"}, "Tauc gap": {"bar": "missed, with an error in a change of 23%, against a bar of 9% and 39% for predicting no change", "least_change_taken_as_resolved": "26%"}, "mean bond length": {"bar": "missed, with an error in a change of 2.7% among films, against a bar of 2% and 22% for predicting no change", "least_change_taken_as_resolved": "4%"}, "mean coordination number": {"bar": "missed, with an error in a change of 13% (15% among films), against a bar of 10% and 69% for predicting no change", "least_change_taken_as_resolved": "17%"}}}, "atoms_in_the_cell": {"O": 66, "P": 8, "Si": 20, "Sr": 6}, "density_g_per_cm3": 2.684, "youngs_modulus_gpa": 47.514, "mean_coordination": 4.471, "mean_bond_length_angstrom": 1.845, "formation_energy_ev_per_atom": -2.893, "static_dielectric_constant": 5.153, "refractive_index": 1.515, "tauc_gap_ev": 7.01, "bulk_modulus_gpa": 30.017, "shear_modulus_gpa": 19.218, "electronic_dielectric_constant": 2.268, "hse06_gap_between_levels_at_gamma_ev": 5.772, "failures": [], "structure_from_the_learned_potential": {"cubic_cell_side_angstrom": 11.418, "positions_angstrom": {"O": [[1.162, 5.851, 3.838], [6.833, 10.068, 2.084], [3.433, 8.148, 5.986], [3.008, 10.608, 5.73], [1.932, 2.341, 3.097], [9.483, 1.134, 0.489], [3.281, 0.931, 7.715], [0.26, 6.984, 1.604], [8.474, 6.143, 1.039], [9.345, 10.01, 9.009], [11.371, 0.975, 5.044], [7.942, 4.887, 6.088], [6.03, 2.697, 6.893], [2.24, 1.762, 5.451], [9.425, 2.18, 6.097], [1.73, 2.941, 8.765], [1.961, 9.02, 4.048], [2.771, 6.167, 1.709], [6.866, 1.853, 4.559], [7.023, 7.539, 6.092], [3.0, 4.865, 5.331], [8.648, 7.474, 8.953], [2.228, 8.146, 8.567], [9.443, 6.187, 3.374], [7.673, 9.779, 6.96], [5.179, 0.011, 0.813], [5.167, 8.904, 0.658], [9.91, 11.178, 6.685], [4.207, 3.853, 1.604], [1.336, 7.042, 10.708], [7.592, 2.297, 10.656], [4.949, 3.33, 4.646], [2.316, 9.548, 10.802], [8.098, 5.175, 10.087], [1.119, 9.12, 6.341], [10.56, 5.673, 11.001], [7.388, 9.417, 4.525], [4.743, 1.016, 5.482], [7.901, 0.703, 8.224], [5.21, 6.265, 0.927], [10.948, 1.849, 9.864], [6.592, 5.982, 8.124], [9.28, 3.613, 0.525], [3.912, 7.394, 10.316], [0.07, 1.548, 7.414], [4.596, 5.743, 3.435], [0.766, 3.773, 5.238], [5.328, 5.619, 5.972], [6.49, 7.327, 10.368], [11.041, 2.694, 3.321], [10.398, 8.276, 10.842], [1.12, 6.046, 6.345], [0.829, 4.397, 1.638], [7.244, 5.046, 2.935], [9.382, 8.377, 5.749], [7.662, 2.195, 1.806], [0.546, 1.955, 0.842], [7.382, 7.565, 2.699], [2.387, 0.72, 10.102], [6.956, 10.252, 10.921], [11.044, 8.162, 8.301], [4.289, 2.5, 9.565], [0.986, 10.395, 8.699], [9.4, 9.359, 2.727], [0.195, 11.072, 11.136], [10.556, 3.909, 8.334]], "P": [[5.773, 2.213, 5.514], [8.143, 6.194, 2.609], [7.955, 8.756, 5.813], [8.39, 2.273, 0.505], [6.078, 10.218, 0.709], [2.472, 9.16, 5.436], [1.45, 5.144, 5.224], [10.49, 1.158, 6.306]], "Si": [[11.297, 7.046, 11.41], [6.875, 5.944, 6.486], [2.455, 8.068, 10.197], [3.246, 0.748, 6.126], [1.291, 5.829, 2.169], [1.488, 10.825, 10.191], [0.711, 2.862, 2.125], [0.107, 2.73, 8.612], [2.956, 1.879, 9.056], [4.555, 4.893, 4.754], [5.218, 7.474, 11.323], [10.992, 1.14, 11.281], [7.882, 9.136, 2.94], [4.225, 5.383, 1.87], [8.672, 10.844, 7.779], [9.1, 5.121, 11.373], [9.826, 8.51, 9.315], [7.452, 6.511, 9.395], [0.946, 8.978, 7.935], [0.976, 2.233, 4.481]], "Sr": [[10.99, 8.195, 3.981], [3.428, 6.289, 7.511], [5.27, 1.943, 2.329], [8.249, 3.234, 8.065], [5.951, 0.805, 9.67], [8.74, 3.488, 4.101]]}}, "structure_relaxed_by_dft": {"cubic_cell_side_angstrom": 11.395, "positions_angstrom": {"O": [[1.168, 5.798, 3.802], [6.892, 10.08, 2.053], [3.483, 8.191, 5.977], [2.969, 10.625, 5.678], [1.937, 2.323, 3.168], [9.393, 1.145, 0.462], [3.321, 0.897, 7.749], [0.258, 6.915, 1.58], [8.486, 6.163, 1.031], [9.319, 9.981, 8.99], [0.003, 0.966, 5.131], [7.93, 4.866, 6.042], [6.002, 2.695, 6.906], [2.246, 1.83, 5.559], [9.409, 2.169, 6.079], [1.729, 2.945, 8.686], [2.022, 8.975, 4.001], [2.76, 6.067, 1.654], [6.87, 1.837, 4.595], [7.033, 7.521, 6.03], [3.0, 4.861, 5.302], [8.647, 7.438, 8.905], [2.236, 8.146, 8.528], [9.44, 6.18, 3.366], [7.647, 9.738, 6.947], [5.171, 11.37, 0.804], [5.222, 8.845, 0.719], [9.859, 11.137, 6.659], [4.216, 3.765, 1.629], [1.341, 7.023, 10.664], [7.528, 2.334, 10.63], [4.965, 3.327, 4.648], [2.24, 9.559, 10.755], [8.073, 5.155, 10.065], [1.135, 9.082, 6.277], [10.548, 5.613, 10.956], [7.406, 9.425, 4.507], [4.733, 1.025, 5.481], [7.875, 0.707, 8.209], [5.196, 6.182, 0.869], [10.934, 2.078, 9.966], [6.591, 5.974, 8.08], [9.197, 3.612, 0.582], [3.913, 7.451, 10.305], [11.357, 1.502, 7.531], [4.585, 5.723, 3.39], [0.765, 3.799, 5.29], [5.322, 5.624, 5.935], [6.481, 7.315, 10.327], [11.022, 2.684, 3.402], [10.373, 8.227, 10.808], [1.15, 6.109, 6.292], [0.802, 4.308, 1.63], [7.237, 5.062, 2.913], [9.385, 8.371, 5.734], [7.566, 2.169, 1.801], [0.505, 1.792, 0.976], [7.394, 7.573, 2.686], [2.319, 0.759, 10.091], [6.935, 10.213, 10.87], [11.034, 8.152, 8.264], [4.259, 2.529, 9.586], [1.006, 10.402, 8.596], [9.444, 9.333, 2.739], [0.074, 11.073, 10.971], [10.55, 3.974, 8.232]], "P": [[5.768, 2.214, 5.525], [8.146, 6.201, 2.594], [7.959, 8.744, 5.787], [8.304, 2.28, 0.511], [6.093, 10.179, 0.704], [2.498, 9.155, 5.393], [1.459, 5.155, 5.212], [10.454, 1.143, 6.341]], "Si": [[11.279, 6.995, 11.364], [6.87, 5.935, 6.441], [2.439, 8.077, 10.163], [3.247, 0.756, 6.153], [1.281, 5.75, 2.135], [1.426, 10.833, 10.114], [0.702, 2.792, 2.184], [0.096, 2.797, 8.606], [2.941, 1.893, 9.05], [4.551, 4.888, 4.72], [5.221, 7.442, 11.304], [10.917, 1.168, 11.268], [7.916, 9.138, 2.928], [4.225, 5.308, 1.834], [8.634, 10.81, 7.768], [9.074, 5.103, 11.351], [9.813, 8.481, 9.281], [7.441, 6.493, 9.36], [0.956, 8.963, 7.873], [0.982, 2.252, 4.559]], "Sr": [[11.019, 8.139, 3.984], [3.453, 6.316, 7.474], [5.197, 1.827, 2.393], [8.24, 3.243, 8.029], [5.918, 0.819, 9.658], [8.711, 3.467, 4.082]]}}, "run_times": ["melt and quench on the learned potential PET-MAD-S 1.6 (with VASP's single points, to correct its pressure), 6 runs (98 to 100 atoms): 4,084 to 10,795 s each on 4 vCPUs (AMD EPYC, Intel Xeon).", "r²SCAN+rVV10 relaxation in VASP, 6 runs (98 to 100 atoms): 419 to 1,974 s each on 16 vCPUs (AMD EPYC, Intel Xeon).", "r²SCAN response to a field in VASP, 4 runs (98 to 100 atoms): 1,493 to 2,722 s each on 16 vCPUs (AMD EPYC, Intel Xeon).", "r²SCAN response to a field in VASP (again, by damped steps, as the Born charges had missed their sum rule), 4 runs (98 to 100 atoms): 971 to 3,324 s each on 16 vCPUs (AMD EPYC, Intel Xeon).", "r²SCAN+rVV10 force constants in VASP, 4 runs (98 to 100 atoms): 445 to 731 s each on 16 vCPUs (AMD EPYC, Intel Xeon).", "r²SCAN+rVV10 elastic constants in VASP, 6 runs (98 to 100 atoms): 841 to 1,601 s each on 16 vCPUs (AMD EPYC, Intel Xeon).", "HSE06 levels in VASP, 4 runs (98 to 100 atoms): 143 to 231 s each on 16 vCPUs (AMD EPYC, Intel Xeon).", "r²SCAN optical spectrum in VASP, 4 runs (98 to 100 atoms): 611 to 841 s each on 16 vCPUs (AMD EPYC)."]}